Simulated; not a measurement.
{"material": "Fm-3m TiC(100) on P6₃/mmc Tl(0001)", "family": "joints between two conductors", "design": {"substrate": "Tl", "film": "TiC", "fit": 1}, "method": "One abrupt interface between two stoichiometric slabs in vacuum, at 0 K, with the film strained to the substrate. Indices are on the axes of each space group's standard setting. Each crystal was relaxed beforehand in r²SCAN+rVV10 in VASP. The learned potential PET-MAD ranked its faces and endings, and with D3 chose the arrangement, and but for magnetic metals and some other magnets set the film's thinning and inner displacements and each slab's far face, which DFT holds as they are. r²SCAN+rVV10 in our DFT code (PAW, 480 eV, dipole correction) relaxed up to 6 Å on each side of the interface, and the same atoms of each slab alone, for up to three pairs of endings. The values are those of the pair with the highest work of separation less the cost of its two cuts, which is the potential's less what the bare slabs gain in DFT.", "check_against_measurements": {"summary": "The works were compared with published values for 30 pairs. The 6 pairs of solid elements, whose values rest on estimated surface energies, were 0.27 J/m² off (root mean square), but the 24 of a metal on a carbide, nitride or boride, mostly measured as liquid drops and then raised by 28% (the median by which the solid metals' calculated surface energies exceed their liquids' measured surface tensions), were 1.3 J/m² too high on average, and their differences hardly beat predicting none (1.15 against 1.26 J/m²). The work functions of 41 faces, nearly all of elements, were 0.31 eV off, and 0.11 eV too low on average. Works between other compounds, and the distance, are unchecked. About a fifth of the library was added after this comparison: most of its magnets, ordered alloys and semimetals, every crystal of over 24 atoms, and those with Pr, Nd or a noble gas.", "properties": {"work of separation": {"bar": "missed, with an error in a change of 1.18 J/m², against a bar of 0.45 and 1.44 for predicting no change", "least_change_taken_as_resolved": "1.45 J/m²"}, "contact potential": {"bar": "missed, with an error in a change of 0.41 eV, against a bar of 0.30 and 0.82 for predicting no change", "least_change_taken_as_resolved": "0.45 eV"}}}, "warnings": ["Nothing tests how far the two crystals would react in time, or whether this interface could be grown. Other faces, endings or oxygen contents can give very different values."], "substrate": {"formula": "Tl", "space_group": "P6_3/mmc", "lattice_lengths_A": [3.499, 3.499, 5.533], "face": "(0001)", "cells_in_the_ending": 1, "outer_planes_before_relaxing": "Tl, Tl at 2.8 Å", "bare_work_function_eV": 3.67}, "film": {"formula": "TiC", "space_group": "Fm-3m", "lattice_lengths_A": [4.326, 4.326, 4.326], "face": "(100)", "cells_in_the_ending": 1, "outer_planes_before_relaxing": "TiC, TiC at 2.2 Å", "on_the_relaxed_bare_face": "each element's outermost atom lies at a depth of 0.0 Å for C and 0.1 Å for Ti", "note": "The lattice lengths are the unstrained crystal's, and the bare levels the strained film's.", "bare_work_function_eV": 4.62}, "fit": "8 cells of TiC(100) on 7 of Tl(0001), with [01-1] along [1-100], in 74.2 Å² and 131 atoms; the film is strained by +0.1% and −0.9% in the plane and +0.4% along its normal", "values": {"work_of_separation_J_per_m2": 1.19, "shortest_distance_across_A": 2.53, "contact_potential_eV": 0.95}, "standard_errors": {}, "definitions": {"work_of_separation_J_per_m2": "The energy to part the interface into two relaxed slabs, with the film still strained.", "shortest_distance_across_A": "The shortest distance between an atom of the substrate and one of the film.", "contact_potential_eV": "The film's work function less the substrate's, on the bare faces that join."}, "search": ["the learned potential PET-MAD, with D3's dispersion, relaxed 32 placings, and has a work of separation of 1.30 J/m² for this one", "Tl ends, before relaxing and in one cell of its face, in Tl, Tl at 2.8 Å", "TiC ends, before relaxing and in one cell of its face, in TiC, TiC at 2.2 Å"], "other_endings": [], "bonding": "shortest distance across 2.53 Å (C–Tl, the film's atom first); contacts within 1.17 times their covalent radii and 0.7 Å of both atoms' shortest: C–Tl 4.0 per nm² at 2.53–2.56 Å, Ti–Tl 12.1 per nm² at 3.09–3.25 Å", "structure": {"cell_A": [[0.0, 6.06, 0.0], [-12.246, -3.03, 0.0], [0.0, 0.0, 38.4]], "symbols": "Tl Tl Tl Tl Tl Tl Tl Tl Tl Tl Tl Tl Tl Tl Tl Tl Tl Tl Tl Tl Tl Tl Tl Tl Tl Tl Tl Tl Tl Tl Tl Tl Tl Tl Tl Ti C Ti C Ti C Ti C Ti C Ti C Ti C Ti C Ti C Ti C Ti C Ti C Ti C Ti C Ti C Ti C Ti C Ti C Ti C Ti C Ti C Ti C Ti C Ti C Ti C Ti C Ti C Ti C Ti C Ti C Ti C Ti C Ti C Ti C Ti C Ti C Ti C Ti C Ti C Ti C Ti C Ti C Ti C Ti C Ti C Ti C Ti C Ti C", "substrate_atoms": 35, "positions_from_the_learned_potential_A": [[-8.75, 1.01, 6.82], [-10.5, 2.02, 9.62], [-8.75, 1.01, 12.38], [-10.52, 2.06, 15.22], [-8.77, 2.01, 18.19], [-5.25, 1.01, 6.82], [-7.0, 2.02, 9.62], [-5.25, 1.01, 12.38], [-7.03, 2.06, 15.24], [-5.37, 2.01, 18.18], [-7.0, 4.04, 6.82], [-8.75, -1.01, 9.62], [-7.0, 4.04, 12.38], [-8.78, -0.97, 15.14], [-7.0, -1.02, 18.05], [-1.75, 1.01, 6.82], [-3.5, 2.02, 9.62], [-1.75, 1.01, 12.38], [-3.54, 2.06, 15.2], [-1.92, 2.02, 18.15], [-3.5, 4.04, 6.82], [-5.25, -1.01, 9.62], [-3.5, 4.04, 12.38], [-5.28, -0.97, 15.15], [-3.4, 5.05, 18.12], [-10.5, -2.02, 6.82], [-0.0, 2.02, 9.62], [-10.5, -2.02, 12.38], [-0.03, 2.06, 15.17], [-10.6, -1.02, 18.07], [-0.0, 4.04, 6.82], [-1.75, 5.05, 9.62], [0.0, 4.04, 12.38], [-1.77, 5.09, 15.19], [-12.17, 2.01, 18.17], [-11.77, -1.0, 31.48], [-10.24, -2.51, 31.58], [-10.24, -2.51, 29.39], [-11.77, -1.0, 29.41], [-11.77, -0.99, 27.24], [-10.24, -2.51, 27.25], [-10.24, -2.51, 25.09], [-11.77, -1.0, 25.07], [-11.77, -0.99, 22.94], [-10.24, -2.51, 22.9], [-10.24, -2.5, 20.84], [-11.77, -0.99, 20.72], [-11.77, 2.03, 31.48], [-10.24, 0.52, 31.58], [-10.24, 0.52, 29.39], [-11.77, 2.03, 29.41], [-11.77, 2.04, 27.24], [-10.24, 0.52, 27.25], [-10.24, 0.52, 25.09], [-11.77, 2.03, 25.07], [-11.77, 2.04, 22.94], [-10.24, 0.52, 22.9], [-10.24, 0.52, 20.85], [-11.77, 2.03, 20.72], [-2.58, 2.03, 31.48], [-1.05, 0.52, 31.58], [-1.05, 0.52, 29.39], [-2.58, 2.03, 29.41], [-2.58, 2.04, 27.24], [-1.05, 0.52, 27.25], [-1.05, 0.52, 25.09], [-2.58, 2.03, 25.07], [-2.58, 2.04, 22.95], [-1.05, 0.52, 22.9], [-1.05, 0.52, 20.85], [-2.59, 2.04, 20.72], [-2.58, 5.06, 31.48], [-1.05, 3.55, 31.58], [-1.05, 3.55, 29.39], [-2.58, 5.06, 29.41], [-2.58, 5.07, 27.24], [-1.05, 3.55, 27.25], [-1.05, 3.55, 25.09], [-2.58, 5.06, 25.07], [-2.59, 5.07, 22.95], [-1.05, 3.55, 22.9], [-1.05, 3.55, 20.85], [-2.58, 5.07, 20.72], [-5.65, 2.03, 31.48], [-4.11, 0.52, 31.58], [-4.11, 0.52, 29.39], [-5.65, 2.03, 29.41], [-5.65, 2.04, 27.24], [-4.11, 0.52, 27.25], [-4.12, 0.52, 25.09], [-5.65, 2.03, 25.07], [-5.65, 2.04, 22.94], [-4.12, 0.52, 22.9], [-4.11, 0.52, 20.85], [-5.65, 2.03, 20.72], [-5.65, -1.0, 31.48], [-4.11, 3.55, 31.58], [-4.11, 3.55, 29.39], [-5.65, -1.0, 29.41], [-5.65, -0.99, 27.24], [-4.11, 3.55, 27.25], [-4.12, 3.55, 25.09], [-5.65, -1.0, 25.07], [-5.65, -0.99, 22.94], [-4.12, 3.55, 22.9], [-4.11, 3.55, 20.85], [-5.65, -0.99, 20.71], [-8.71, 2.03, 31.48], [-7.18, 0.52, 31.58], [-7.18, 0.52, 29.39], [-8.71, 2.03, 29.41], [-8.71, 2.04, 27.24], [-7.18, 0.52, 27.25], [-7.18, 0.52, 25.09], [-8.71, 2.03, 25.07], [-8.71, 2.04, 22.94], [-7.18, 0.52, 22.9], [-7.18, 0.52, 20.84], [-8.71, 2.04, 20.71], [-8.71, -1.0, 31.48], [-7.18, 3.55, 31.58], [-7.18, 3.55, 29.39], [-8.71, -1.0, 29.41], [-8.71, -0.99, 27.24], [-7.18, 3.55, 27.25], [-7.18, 3.55, 25.09], [-8.71, -1.0, 25.07], [-8.71, -0.99, 22.94], [-7.18, 3.55, 22.9], [-7.18, 3.56, 20.84], [-8.71, -0.99, 20.71]], "relaxed_positions_A": [[-8.75, 1.01, 6.82], [-10.5, 2.02, 9.62], [-8.75, 1.01, 12.38], [-10.52, 2.06, 15.17], [-8.75, 1.94, 18.16], [-5.25, 1.01, 6.82], [-7.0, 2.02, 9.62], [-5.25, 1.01, 12.38], [-7.04, 2.06, 15.17], [-5.39, 1.97, 18.15], [-7.0, 4.04, 6.82], [-8.75, -1.01, 9.62], [-7.0, 4.04, 12.38], [-8.79, -0.97, 15.2], [-6.91, -1.06, 18.11], [-1.75, 1.01, 6.82], [-3.5, 2.02, 9.62], [-1.75, 1.01, 12.38], [-3.56, 2.07, 15.17], [-1.99, 1.97, 18.13], [-3.5, 4.04, 6.82], [-5.25, -1.01, 9.62], [-3.5, 4.04, 12.38], [-5.26, -0.96, 15.18], [-3.3, 5.0, 18.13], [-10.5, -2.02, 6.82], [-0.0, 2.02, 9.62], [-10.5, -2.02, 12.38], [-0.07, 2.07, 15.18], [-10.7, -1.07, 18.12], [-0.0, 4.04, 6.82], [-1.75, 5.05, 9.62], [0.0, 4.04, 12.38], [-1.76, 5.1, 15.17], [-12.12, 1.95, 18.15], [-11.77, -1.0, 31.46], [-10.24, -2.51, 31.57], [-10.24, -2.51, 29.37], [-11.77, -1.0, 29.39], [-11.77, -1.0, 27.22], [-10.24, -2.51, 27.23], [-10.24, -2.51, 25.07], [-11.77, -1.0, 25.05], [-11.77, -1.0, 22.93], [-10.24, -2.51, 22.88], [-10.23, -2.51, 20.82], [-11.76, -1.0, 20.68], [-11.77, 2.03, 31.46], [-10.24, 0.52, 31.57], [-10.24, 0.52, 29.37], [-11.77, 2.03, 29.39], [-11.77, 2.03, 27.22], [-10.24, 0.52, 27.23], [-10.24, 0.52, 25.07], [-11.77, 2.03, 25.05], [-11.77, 2.03, 22.93], [-10.24, 0.52, 22.88], [-10.24, 0.51, 20.82], [-11.77, 2.03, 20.68], [-2.59, 2.03, 31.46], [-1.05, 0.52, 31.57], [-1.05, 0.52, 29.37], [-2.59, 2.03, 29.39], [-2.59, 2.03, 27.22], [-1.05, 0.52, 27.23], [-1.05, 0.52, 25.07], [-2.58, 2.03, 25.05], [-2.58, 2.03, 22.93], [-1.05, 0.52, 22.87], [-1.05, 0.52, 20.81], [-2.58, 2.03, 20.68], [-2.59, 5.06, 31.46], [-1.05, 3.55, 31.57], [-1.05, 3.55, 29.37], [-2.59, 5.06, 29.39], [-2.59, 5.06, 27.22], [-1.05, 3.55, 27.23], [-1.05, 3.55, 25.07], [-2.59, 5.06, 25.05], [-2.59, 5.06, 22.93], [-1.05, 3.55, 22.87], [-1.05, 3.55, 20.81], [-2.59, 5.06, 20.68], [-5.65, 2.03, 31.46], [-4.12, 0.52, 31.57], [-4.12, 0.52, 29.37], [-5.65, 2.03, 29.39], [-5.65, 2.03, 27.22], [-4.12, 0.52, 27.23], [-4.12, 0.52, 25.07], [-5.65, 2.03, 25.05], [-5.65, 2.03, 22.93], [-4.12, 0.52, 22.87], [-4.12, 0.51, 20.81], [-5.65, 2.03, 20.68], [-5.65, -1.0, 31.46], [-4.12, 3.55, 31.57], [-4.12, 3.55, 29.37], [-5.65, -1.0, 29.39], [-5.65, -1.0, 27.22], [-4.12, 3.55, 27.23], [-4.11, 3.55, 25.07], [-5.65, -1.0, 25.05], [-5.65, -1.0, 22.93], [-4.12, 3.55, 22.87], [-4.12, 3.55, 20.81], [-5.65, -1.0, 20.68], [-8.71, 2.03, 31.46], [-7.18, 0.52, 31.57], [-7.18, 0.52, 29.37], [-8.71, 2.03, 29.39], [-8.71, 2.03, 27.22], [-7.18, 0.52, 27.23], [-7.18, 0.52, 25.07], [-8.71, 2.03, 25.05], [-8.71, 2.03, 22.93], [-7.18, 0.52, 22.88], [-7.18, 0.51, 20.82], [-8.71, 2.03, 20.69], [-8.71, -1.0, 31.46], [-7.18, 3.55, 31.57], [-7.18, 3.55, 29.37], [-8.71, -1.0, 29.39], [-8.71, -1.0, 27.22], [-7.18, 3.55, 27.23], [-7.18, 3.55, 25.07], [-8.71, -1.0, 25.05], [-8.71, -1.0, 22.93], [-7.18, 3.55, 22.88], [-7.18, 3.55, 20.82], [-8.71, -1.0, 20.69]], "largest_force_eV_per_A": 0.017}, "run_times": ["structure search with the learned potential PET-MAD and D3 (131 atoms): 128 s on 16 vCPUs (AMD EPYC).", "r²SCAN+rVV10 relaxation of a slab in our DFT code, 3 runs (35 to 131 atoms): 39 to 370 s each on 16 vCPUs (AMD EPYC).", "r²SCAN+rVV10 single point of a slab in our DFT code, 3 runs (35 to 131 atoms): 31 to 325 s each on 16 vCPUs (AMD EPYC)."]}